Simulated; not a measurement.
{"formula": "RhSn2", "space_group": "Cmce", "property": "Seebeck coefficient against doping and temperature", "of": {"carriers": "holes"}, "method": {"name": "Boltzmann equation at a constant relaxation time, on r²SCAN's bands with spin–orbit coupling", "program": "The DFT code and BoltzTraP2 26.3.1", "known_error": "In our tests on six undoped semimetals at 300 K, it had the wrong sign in four, and missed the measured coefficients by 9 to 177 μV/K. In later tests with the DFT code on ScAs and WSi₂, whose bands overlap by over 1 eV, it had the right signs, and missed their small coefficients by up to 7 μV/K. Our only test on a doped crystal whose bands overlap by over 0.1 eV in r²SCAN was Cu₃SbSe₄, which is really a semiconductor, and there it missed measured coefficients by up to 340 μV/K."}, "notes": ["Each mass is that of one parabolic band with as many holes and the same conductivity or Seebeck coefficient. Those are of the holes alone, and count the undoped crystal's own among them.", "The values without an axis are for grains of all orientations side by side.", "While one sign of carrier conducts, the coefficient depends on how the relaxation time changes with energy, and not on its length. The second set of values has scattering in proportion to the density of states, which in doped crystals missed measurements by more, nearly always falling short, and sometimes had the wrong sign. Among undoped semimetals it had the measured sign in CoSi, NbP, NbAs, TaAs and ScAs, but on r²SCAN's bands not in Fe₂VAl.", "Doping only moves the Fermi level in the static crystal's bands, which is crude at 10²¹ per cm³. Phonon drag and polarons are left out, and whether the crystal can be so doped or so heated isn't calculated."], "caution": "Some of these results are doubtful; see the notes after them.", "values": {"seebeck_coefficient_microvolt_per_K": null}, "structure": {"cell": {"a": 12.292, "b": 6.325, "c": 6.328}, "sites": [["Rh", "8d", 0.118, 0, 0], ["Sn", "8e", 0.25, 0.247, 0.25], ["Sn", "8f", 0, 0.1636, 0.6634]], "relaxed_in": "r²SCAN", "starting_structure": "a calculated one from the Materials Project"}, "ground_state": {"method": "r²SCAN", "program": "dft", "energy_above_hull_meV_per_atom": 0, "magnetic_order": "none"}, "notes_on_the_results": {"notes": ["The interpolation misses further points by about 22 meV, which is more than our check allows. So the figures are only a guide, and aren't counted as this crystal's values.", "The undoped crystal's own electrons and holes change the coefficient by 10 μV/K or more up to 10²¹ per cm³ at 300 K, up to 10²¹ at 600 K and up to 10²¹ at 900 K, and the second set's often at heavier doping and lower temperature too. Those values hang on the overlap, and on giving electrons and holes the same relaxation time.", "The bands have an overlap of 0.63 eV, against an overlap of 0.73 eV without spin–orbit coupling. A narrow gap or an overlap can change much with the method, and these results with it.", "Within 0.3 eV of their top, the valence bands have maxima at a point near k = (1, 0.08, 0.42) (4 valleys), at a point near k = (0, 0.36, 0.23) (4 valleys, 0.01 eV lower), at a point near k = (0.06, 0, 0.05) (2 valleys, 0.17 eV lower), at a point near k = (0, 0.53, 0) (2 valleys, 0.25 eV lower) and further off at other points. Here k is in the reciprocal axes of the conventional cell. Valleys with a barrier of under 15 meV between them count as one.", "BoltzTraP2 interpolated the bands from 726 k-points that symmetry leaves distinct, and misses further points in and around the overlap by about 22 meV.", "If the real crystal has a gap, even HSE06 may leave it too narrow or closed, since the structure was relaxed without one, which can move the bonds that set it.", "The undoped values hang on the overlap, and the coefficient above all on the assumption that electrons and holes have the same relaxation time. At 600 and 900 K the two sets disagree even in its sign, so the bands alone don't settle it.", "The highest power factor is sought among the dopings of 10¹⁷ to 10²¹ per cm³ that give the coefficient the carriers' own sign, and leave the Fermi level within 0.5 eV of the overlap. At 300, 600 and 900 K it is still rising at one of those limits. At 300, 600 and 900 K its coefficient is under 100 μV/K in size, so the carriers' own conduction of heat would leave a poor thermoelectric."]}, "run_times": {"this_property": ["r²SCAN+SOC single point with band energies, 6 runs (12 atoms, 200 k-points): from 28 s (bands at 36 k-points) to 74 s (bands at 206 k-points) on 16 vCPUs (AMD EPYC), summing to 5.2 min.", "BoltzTraP2, band interpolation and Boltzmann transport (12 atoms, 13 bands, 726 irreducible k-points): 27 s on 4 vCPUs (AMD EPYC).", "BoltzTraP2, band interpolation and search for valleys (12 atoms, 13 bands, 726 irreducible k-points): 20 s on 4 vCPUs (AMD EPYC).", "Together these used 87 vCPU-minutes."]}}